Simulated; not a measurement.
{"formula": "YMgPtZn", "space_group": "F-43m", "property": "relaxed structure and formation energy", "method": {"name": "r²SCAN", "program": "our DFT code", "known_error": "On alloys and other crystals with few anions or none in our tests, it missed measured formation enthalpies by 0.05 eV per atom and volumes by 1.5% on average. Its competing phases and elements may have used any of our builds. Put on one zero, their energies agreed within 0.13 meV per atom in nine of ten, but about one magnetic run in fifty ended in another state."}, "notes": ["A learned potential took the relaxation's first steps, and DFT finished it. No distortion of lower symmetry was looked for, except any that an order of spins or orbitals brings, so the crystal may be unstable against one.", "The values with spin–orbit coupling rest on a further run, with no atom moved. All the others leave it out. In our tests on six compounds, our DFT code and VASP differed by 0.01 eV per atom on average in the coupling's effect on the formation energy.", "The hull is built from a list of measured and predicted phases of these elements, in the same method. Most of those were relaxed by a learned potential and then loosely by DFT, which in a few left the potential's cell as it was.", "In our tests the cohesive energies of 22 transition metals missed by 0.4 eV per atom on average, and a compound carries its elements' errors in proportion.", "The states at the Fermi level are averaged over about 0.1 eV.", "The formation energy is relative to hcp Y (ferromagnetic in r²SCAN, unlike the real metal; the moments lower that metal by about 40 meV per Y atom), hcp Mg, fcc Pt and hcp Zn.", "Our list of phases has no other structure of this formula, so none was compared."], "values": {"formation_energy_eV_per_atom": -0.719, "energy_above_hull_meV_per_atom": 103, "cohesive_energy_eV_per_atom": 3.96, "band_gap_eV": 0.0, "states_at_fermi_level_per_eV_per_atom": 0.5, "unenhanced_sommerfeld_coefficient_mJ_per_K2_per_mol_of_atoms": 1.17, "density_g_per_cm3": 8.13, "volume_Å3_per_atom": 19.07, "magnetic_order": "none", "formation_energy_with_spin_orbit_eV_per_atom": -0.703, "band_gap_with_spin_orbit_eV": 0.0, "states_at_fermi_level_with_spin_orbit_per_eV_per_atom": 0.5, "dimensions_of_bonding": 3, "is_polar": false, "nearest_neighbours_Å": {"Mg–Pt": 2.92, "Y–Zn": 2.92}, "neighbours": {"Y": "4 Zn at 2.92 Å, 4 Pt at 2.92 Å and 6 Mg at 3.37 Å", "Mg": "4 Pt at 2.92 Å, 4 Zn at 2.92 Å and 6 Y at 3.37 Å", "Pt": "4 Mg at 2.92 Å, 4 Y at 2.92 Å and 6 Zn at 3.37 Å", "Zn": "4 Y at 2.92 Å, 4 Mg at 2.92 Å and 6 Pt at 3.37 Å"}, "lowest_mixture_of_other_formulas": [{"formula": "YMgPt", "space_group": "Pnma", "share_of_atoms": 0.3, "formation_energy_eV_per_atom": -1.016, "structure_is_from": "our own calculations"}, {"formula": "YPtZn", "space_group": "Pnma", "share_of_atoms": 0.3, "formation_energy_eV_per_atom": -1.04, "structure_is_by_analogy": true}, {"formula": "Mg3Pt", "space_group": "P6_3cm", "share_of_atoms": 0.2, "formation_energy_eV_per_atom": -0.62, "structure_is_from": "the Materials Project"}, {"formula": "YZn3", "space_group": "Pnma", "share_of_atoms": 0.2, "formation_energy_eV_per_atom": -0.407, "structure_is_from": "the Materials Project"}], "energy_above_that_mixture_meV_per_atom": 103}, "structure": {"cell": {"a": 6.732}, "sites": [["Y", "4a", 0, 0, 0], ["Mg", "4b", 0.5, 0.5, 0.5], ["Pt", "4c", 0.25, 0.25, 0.25], ["Zn", "4d", 0.75, 0.75, 0.75]], "relaxed_in": "r²SCAN", "before_relaxation": {"source": "a calculated one from the Alexandria database", "space_group": "F-43m", "cell": {"a": 6.78}, "sites": [["Y", "4a", 0, 0, 0], ["Mg", "4b", 0.5, 0.5, 0.5], ["Pt", "4c", 0.25, 0.25, 0.25], ["Zn", "4d", 0.75, 0.75, 0.75]]}}, "notes_on_the_results": {"notes": ["No lower state came from starting with parallel or opposed spins."]}, "run_times": {"relaxation_and_ground_state": ["The learned potential PET-MAD, first guess at the structure, which DFT may not use (4 atoms): 12 s on 4 vCPUs (AMD EPYC).", "Our DFT code, r²SCAN single point, 8 runs: from 4 s (4 atoms, 432 k-points, spin-polarised, light settings) to 17 s (8 atoms, 256 k-points, spin-polarised, light settings) on 4 vCPUs (AMD EPYC), summing to 62 s.", "Our DFT code, r²SCAN relaxation, 2 runs (4 atoms): 8 s (8×8×8 k-mesh, 2 steps) and 15 s (14×14×14 k-mesh, 4 steps) on 4 vCPUs (AMD EPYC).", "Our DFT code, r²SCAN single point with band energies (4 atoms, 8×8×8 k-mesh, bands at 108 k-points): 6 s on 4 vCPUs (AMD EPYC).", "Our DFT code, r²SCAN single point with density of states (4 atoms, 12×12×12 k-mesh): 7 s on 4 vCPUs (AMD EPYC).", "Our DFT code, r²SCAN+SOC single point with density of states (4 atoms, 12×12×12 k-mesh): 9 s on 16 vCPUs (AMD EPYC).", "Together these used 9.7 vCPU-minutes."]}}